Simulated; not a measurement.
{"formula": "SmZn5", "space_group": "P6/mmm", "property": "optical response and colour of a metal", "method": {"name": "r²SCAN", "program": "our DFT code", "known_error": "In our tests on 21 metals, its reflectance near 633 nm missed the measured one by 4 percentage points in the median, but by 19 to 28 in copper, TiN and AuAl₂, and in an earlier test by 38 in VN."}, "notes": ["The spectrum is that of independent particles, without local fields or spin–orbit coupling. The free electrons' damping isn't calculated, but taken as 0.1 eV. The transitions between bands are smeared by 0.1 eV, and their lifetimes, which would smooth peaks and dips, are left out.", "A reflectance is a flat surface's at normal incidence, and the colour is that of its mirror reflection in daylight. They and ε are means over polarisations. The film is free-standing and has that mean ε, and the sunlight is AM1.5G. The sphere is far smaller than the wavelength, and a value for a range is a mean over photon energy. The dip is the lowest clear local minimum from 390 to 750 nm, and its place is only rough.", "The 4f electrons of Sm are held in the core, so every transition from or to them is missing.", "The lowest plasmon is taken as the first energy at which ε₁ rises through zero with an ε₂ under 2, or under 5 if that zero is sharp. The strongest peak of energy loss can lie far higher. Over 8 eV ε₁ often grazes zero, so the plasmon can be many eV wide, and another zero could have counted. Its energy hasn't been tested against measurement.", "The remaining notes are on the crystal's structure and ground state.", "Sm is calculated as trivalent, with its 4f electrons held in the core, so their moment and levels are left out. Its PAW file is pslibrary's, regenerated with an added f projector that was set by agreement with VASP."], "caution": "The crystal's structure or ground state is in some doubt; see the notes after the results.", "structure": {"cell": {"a": 5.318, "c": 4.144}, "sites": [["Sm", "1a", 0, 0, 0], ["Zn", "2c", "1/3", "2/3", 0], ["Zn", "3g", 0.5, 0, 0.5]], "relaxed_in": "r²SCAN", "starting_structure": "a measured one from the Crystallography Open Database"}, "values": {"unscreened_plasma_energy_of_free_electrons_eV": 4.85, "least_unscreened_plasma_energy_over_polarisations_eV": 4.57, "polarisation_of_plasmon_and_onset": "along c", "lowest_plasmon_eV": 12.81, "interband_onset_eV": null, "reflectance_percent": {"450 nm": 56, "550 nm": 55, "633 nm": 53, "650 nm": 53}, "permittivity_at_633_nm": {"ε1": 5.5, "ε2": 24}, "dip_in_reflectance": {"wavelength_nm": 480, "reflectance_percent": 52}, "interband_ε2": {"0.5 eV": 45, "0.75 eV": 24, "1 eV": 23, "1.25 eV": 25, "1.5 eV": 22, "2 eV": 24, "3 eV": 22, "5 eV": 8.0}, "colour_CIELAB": {"L*": 79, "a*": 0, "b*": -1, "C*": 1}, "sunlight_absorbed_by_an_opaque_piece_percent": 41, "daylight_through_a_10_nm_film_percent": 19, "width_of_hyperbolic_range_eV": 0.0, "absorption_of_a_small_sphere_in_water_um2_per_um3": {"400 to 700 nm": 11, "700 to 1350 nm": 5.7}, "mean_interband_ε2_from_800_to_2500_nm": 26}, "ground_state": {"method": "r²SCAN", "program": "our DFT code", "energy_above_hull_meV_per_atom": 0, "magnetic_order_without_4f_moments": "none"}, "notes_on_the_results": {"notes": ["The free electrons' plasma energy is 4.85 eV (4.6 across c and 5.4 along c). The plasmon is given for light polarised along c, where the crystal conducts best. That polarisation's ε₁ first rises through zero at 1.10 eV, but with an ε₂ of 26 that is too damped to count as a plasmon. The lowest zero that is sharp, or has little loss, is the plasmon at 12.81 eV.", "For light polarised along c, the ε₂ of the transitions between bands is already over 1 at 0.3 eV, the lowest energy that is looked at, so no onset is given. A clear window, in which it stays under 1 just above the plasmon, is looked for only where the plasmon lies under 5 eV.", "At 633 nm, depending on the polarisation, it reflects 55% across c and 48% along c, a contrast of 7 points.", "The absorption of a small sphere of it in water has no strong, clear peak between 0.5 and 5 eV, but rises to 55 μm² per μm³ by 5 eV. The sphere's plasmon needs ε₁ near −3.5 and a small ε₂.", "From 1.35 eV to 1.92 eV, ε₁ is negative for one polarisation and positive for another, and that is the widest of several such stretches. But to count as hyperbolic it has to be larger in size than ε₂ in both, and no such range is 0.05 eV wide. Within that stretch it comes nearest at 1.65 eV, where ε is 9.3 + 21i across c and −8.8 + 20i along c.", "The remaining notes are on the crystal's structure and ground state.", "Learned potentials relaxed some other structures of this formula and put them higher, and DFT didn't calculate them, so one may still be lower."]}, "run_times": {"this_property": ["Our DFT code, r²SCAN single point with independent-particle optics (6 atoms, 704 k-points, 36 empty bands): 6.9 min on 4 vCPUs (AMD EPYC)."]}}